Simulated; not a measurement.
{"formula": "TiSi", "space_group": "Pnma", "property": "dilute substitutional solute", "of": {"solute": "Ta"}, "method": {"name": "r²SCAN supercell, relaxed in a fixed cell and corrected for its strain", "program": "dft", "known_error": "In pure non-magnetic metals, plain r²SCAN missed 22 measured heats of solution by 0.13 eV on average and up to 0.5, 32 changes of volume by 0.6 Å³ and up to 3.8, with transition metals' the worst, and 18 bindings with a vacancy by 0.07 eV and up to 0.2, and all three heats at saturation were 0.3 to 0.7 eV too high; no compound was checked."}, "notes": ["One atom of Ta took the place of one of Ti or Si in a supercell of 64 atoms that repeats every 10.0 Å, and the atoms were relaxed in the fixed cell. Each of two unlike sites was calculated.", "No site between the atoms was calculated. Each relaxation kept its starting symmetry, so a lower form with less would have been missed. Zero-point motion and the entropy of vibrations are left out."], "values": {"replaces": "Ti", "heat_of_solution_from_its_element_eV": -1.07, "chemical_potential_of_the_replaced_atom_for_that_heat_from_its_element_eV": -1.54, "heat_of_solution_at_saturation_eV": 0.04, "change_of_volume_Å3_per_solute_atom": 0.4}, "structure": {"cell": {"a": 6.508, "b": 3.631, "c": 4.99}, "sites": [["Ti", "4c", 0.1759, 0.25, 0.1284], ["Si", "4c", 0.044, 0.25, 0.6448]], "relaxed_in": "r²SCAN", "starting_structure": "a calculated one from the Materials Project"}, "ground_state": {"method": "r²SCAN", "program": "dft", "energy_above_hull_meV_per_atom": 0, "magnetic_order": "none"}, "notes_on_the_results": {"notes": ["Its heat of solution on Ti is −1.07 eV, counted from bcc Ta (space group Im-3m), so dissolving it gives off heat. That is for the growth of the host that favours the solute most, with a chemical potential, counted from the element at 0 K, of −1.54 eV for Ti, in equilibrium with solid TiSi₂ from the Materials Project. It would be 2.91 eV on Si, in the growth that favours each. At saturation the heat on Ti is 0.04 eV, with chemical potentials, counted from the elements at 0 K, of −0.94 eV for Ta and −1.37 eV for Ti, in equilibrium with solid TaSi₂ from the Materials Project and solid Ta₅Si₃ from the Materials Project. The higher that is, the less dissolves.", "Relaxing moves the nearest atoms: 7 Si by 0.02 Å outwards on average. By the cell's stress and the host's bulk modulus, each atom of Ta would swell the crystal by 0.4 Å³, or 3% of a mean atom's volume. The Ta has next to no moment."]}, "run_times": {"this_property": ["Choice of a supercell: 2 s on 16 vCPUs (Intel Xeon).", "r²SCAN single point, 3 runs (8 atoms, 1,152 k-points): 18 to 19 s each on 4 vCPUs (AMD EPYC), summing to 55 s.", "r²SCAN single point, 4 runs (64 atoms): from 92 s (3×3×3 k-mesh, spin-polarised) to 2.7 min (144 k-points) on 16 vCPUs, summing to 8.4 min.", "r²SCAN relaxation in a fixed cell, 4 runs (64 atoms, 3×3×3 k-mesh): from 44 s (4 steps) to 94 s (8 steps) on 16 vCPUs (AMD EPYC), summing to 3.9 min.", "Together these used 3.4 vCPU-hours.", "Its runs, timed or not, include those on the perfect crystal, but not any shared ones behind its elements' energies and its competing phases."]}}